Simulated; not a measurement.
{"formula": "KBiHgBr6", "space_group": "P312", "property": "effective masses", "method": {"name": "r²SCAN+rVV10 without spin–orbit coupling or phonons, as the bare bands' conductivity masses, averaged over each edge's carriers at 300 K", "program": "The DFT code and BoltzTraP2 26.3.1"}, "notes": ["A carrier's mass is the harmonic mean over directions.", "The distance to the next band is the least at one k-point, among the states within 0.1 eV of the edge.", "Spin–orbit coupling on its heavy atoms can change the masses markedly.", "Coordinates of k are in the reciprocal axes of the conventional cell.", "The remaining notes are on the crystal's structure and ground state.", "With spin–orbit coupling a gap in r²SCAN+rVV10 is usually too narrow, so it needn't be nearer the real one than the gap without."], "caution": "Some of these results are doubtful; see the notes after them.", "structure": {"cell": {"a": 7.299, "c": 6.891}, "sites": [["K", "1a", 0, 0, 0], ["Bi", "1d", "1/3", "2/3", 0.5], ["Hg", "1f", "2/3", "1/3", 0.5], ["Br", "6l", 0.3712, 0.0056, 0.7395]], "relaxed_in": "r²SCAN+rVV10", "starting_structure": "a calculated one from the Alexandria database"}, "values": {"electron_mass_mₑ": 0.71, "electron_masses_by_direction_mₑ": {"in the ab plane": 0.76, "along c": 0.64}, "electron_density_of_states_mass_mₑ": 0.67, "effective_density_of_conduction_states_at_300_K_per_cm3": 1.4e+19, "conduction_bottom_at": "Γ", "distance_to_the_next_conduction_band_eV": 1.25, "hole_mass_mₑ": 4.8, "hole_masses_by_direction_mₑ": {"in the ab plane": 7.6, "along c": 2.8}, "hole_density_of_states_mass_mₑ": 9.1, "effective_density_of_valence_states_at_300_K_per_cm3": 6.8e+20, "valence_top_at": "A", "distance_to_the_next_valence_band_eV": 0.01}, "ground_state": {"method": "r²SCAN+rVV10", "program": "dft", "energy_above_hull_meV_per_atom": 36, "magnetic_order": "none"}, "notes_on_the_results": {"notes": ["With spin–orbit coupling the conduction bottom is at a point near k = (0.33, 0.33, 0.21), so the electrons' masses may differ from these.", "The remaining notes are on the crystal's structure and ground state.", "Spin–orbit coupling narrows the gap in r²SCAN+rVV10 little, if at all. In our tests on such compounds of Pb, Bi or Po, that gap was typically 20 to 30% narrower than HSE06's, which may itself be too wide."], "on_the_method": {"known_error": "We have no test on bands as narrow as its holes', whose masses depend strongly on the functional, and whose real carriers often hop as small polarons."}}, "run_times": {"this_property": ["r²SCAN+rVV10 single point with band energies, 2 runs (9 atoms, 4×4×4 k-mesh): 19 s (bands at 1 k-point) and 37 s (bands at 33 k-points) on 4 vCPUs (Intel Xeon).", "r²SCAN+rVV10 single point with band energies, 4 runs (9 atoms, 4×4×4 k-mesh): from 14 s (bands at 64 k-points) to 35 s (bands at 320 k-points) on 16 vCPUs (Intel Xeon), summing to 88 s.", "BoltzTraP2, band interpolation and Boltzmann transport (9 atoms, 6 bands, 230 irreducible k-points): 6 s on 4 vCPUs (AMD EPYC).", "Together these used 28 vCPU-minutes."]}}